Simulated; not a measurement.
{"property": "XPS core-level shifts at a defect", "host": "zinc-blende GaP", "formula": "GaP", "space_group": "F-43m", "defect": "Cd on a site of Ga next to Te on a site of P", "symbol": "Cd_Ga–Te_P(0)", "charge": 0, "series": ["Core-level shifts of Te in zinc-blende GaP", "Core-level shifts of Cd in zinc-blende GaP", "Core-level shifts of the host's atoms around a guest on a site of Ga next to Te on a site of P in zinc-blende GaP"], "method": "Every value is calculated by DFT, and not measured, in the plane-wave PAW program VASP 6.6.1. The cell has 216 sites, on a lattice from r²SCAN in our DFT code, with one mean-value k-point, a cutoff of 410 eV, a finer grid for the density than usual and the PAW files Cd, Ga_GW, P_GW and Te_GW. The Ga that gets a hole has Ga_d_GW instead, whose d shell is in the valence, both with the hole and without, but not in the relaxation or the table of atoms. The start is the lowest state of this charge in an earlier search of many sites, shapes and spins, in r²SCAN and HSE06. Its relaxation is in the meta-GGA r²SCAN, as a closed shell. That state's bonds, charges and core levels are used to choose at most three atoms, within 5.5 Å of the defect. On that structure, r²SCAN, the screened hybrid HSE06 and the GGA PBEsol give each one's binding energy as the difference of two total energies (ΔSCF), without and with a whole core hole. Its electron leaves the cell, the valence electrons relax, and the atoms and the other core electrons are held. The hole has no spin, and there is no spin–orbit coupling. Such an energy holds a constant of the PAW file, so only its shift is given, from a reference in the same supercell. Our own code aligns each cell with the perfect one by its far atoms' core levels, and takes out the potential of a charged defect's images, as Kumagai and Oba's point charges (Phys. Rev. B 89, 195205) in the crystal's calculated static permittivity. Bader charges are from critic2, with the smooth valence density summed in the whole density's basins, so they can differ from all-electron ones. The warm-ups start from neutral atoms' density, which in a charged cell draws a harmless warning from VASP's mixer (BRMIX).", "definitions": "A positive shift is to a higher binding energy. It's that between two peaks of one sample, with one Fermi level, in the limit of few defects. A defect that moves the Fermi level also moves all the peaks together, which isn't counted. A charged defect's own potential is counted, with no screening by free carriers or by a nearby defect of the other sign. The initial-state part is from the Kohn–Sham core level in the ground state, and the screening part is the rest, which is negative where the electrons screen the hole better than at the reference. The final state is the one that an SCF with a closed shell reached, and there are no satellites, widths or intensities. Few atoms lie beside a dilute defect, so a shift doesn't show that its peak could be seen. A small v is a vacancy.", "lab_check": "This method missed its lab check, whose mark was a mean miss of 25%. On 36 shifts of a host's atom with one or two known bonds changed, r²SCAN's mean miss was 0.63 eV, or 56% of the measured shifts' mean size (59% in HSE06 and 52% in PBEsol). Of the 34 that were measured at 0.3 eV or more, it gave 33 the right sign and 1 almost no shift, but it gave the smaller shift of Si–H in silicon the wrong sign. All are lines of O, C, Si, Ge or As, so no metal's line was checked, and none was measured at a lone defect in a bulk crystal. They are of the same bond at a surface, at an interface or in a film, where its strain, screening and charge differ. Our shift was too large in 13 of the 14 where our defect was charged (mostly O–H), and too small in 15 of the 22 where it was neutral. On 6 shifts between two forms of a guest, mostly in heavily doped or implanted samples, r²SCAN's mean miss was 2.55 eV (89%), with every sign right. Most of that miss is from two shifts in SiO₂ between forms of opposite charge, which it made about 2.5 times too large.", "known_error": "In our tests in r²SCAN, a cell about twice as large moved 35 shifts at 16 charged defects by a mean 0.02 eV (1.5% of their mean size) and at most 0.08, and 12 shifts at 6 neutral ones by a mean 0.04 eV (6%) and at most 0.15, at a deep defect in silicon. A cutoff of 600 eV with harder PAW files for the light elements moved 20 shifts by a mean 0.01 eV (0.7%). Like atoms' core levels in the perfect cells differ by up to 0.04 eV, and mostly by under 0.01, so a shift of under 0.1 eV means little. Searching 61 defects again, with three times the random moves, found a lower state at 7 of their 183 stable charges (4%).", "notes": ["With one k-point, atoms that should be alike beside a deep defect in silicon can differ in their places and shifts, and the most shifted of them is the one given. This host has shown the same error."], "lines": [{"line": "Te 3d", "atom": "Te1", "which": "the defect's own Te", "neighbours_in_r²SCAN": "3 Ga at 2.60 Å and 1 Cd at 2.78 Å", "Bader_charge_in_r²SCAN_e": -0.49, "against": "the line of Te_P(+1) in the same crystal", "shift_eV": {"r²SCAN": -0.58, "HSE06": -0.58, "PBEsol": -0.54}, "agreement_between_methods": "The three methods agree on the sign. They span 0.04 eV, or 7% of their mean size.", "parts_in_r²SCAN_eV": {"initial_state": -0.61, "screening": 0.03}, "alignment_and_images_included_in_r²SCAN_eV": -0.22, "reference_sites_in_r²SCAN": [{"neighbours": "4 Ga at 2.64 Å", "Bader_charge_e": -0.48}]}, {"line": "Cd 3d", "atom": "Cd2", "which": "the defect's own Cd", "neighbours_in_r²SCAN": "3 P at 2.46 Å and 1 Te at 2.78 Å", "Bader_charge_in_r²SCAN_e": 0.55, "against": "the line of Cd_Ga(-1) in the same crystal", "shift_eV": {"r²SCAN": 0.55, "HSE06": 0.55, "PBEsol": 0.51}, "agreement_between_methods": "The three methods agree on the sign. They span 0.04 eV, or 7% of their mean size.", "parts_in_r²SCAN_eV": {"initial_state": 0.52, "screening": 0.03}, "alignment_and_images_included_in_r²SCAN_eV": 0.25, "reference_sites_in_r²SCAN": [{"neighbours": "4 P at 2.49 Å", "Bader_charge_e": 0.57}]}, {"line": "Ga 2p", "atom": "Ga8", "which": "the Ga whose bonds the defect changes most, or one of several such, which is on or near a site of its own, 2.6 Å from the nearest part of the defect", "neighbours_in_r²SCAN": "3 P at 2.33 to 2.34 Å and 1 Te at 2.60 Å", "Bader_charge_in_r²SCAN_e": 0.76, "against": "the line of Ga in the perfect crystal", "shift_eV": {"r²SCAN": 0.23, "HSE06": 0.23, "PBEsol": 0.2}, "agreement_between_methods": "The three methods agree on the sign. They span 0.03 eV, or 14% of their mean size.", "parts_in_r²SCAN_eV": {"initial_state": 0.25, "screening": -0.02}, "alignment_and_images_included_in_r²SCAN_eV": 0.04, "reference_sites_in_r²SCAN": [{"neighbours": "4 P at 2.36 Å", "Bader_charge_e": 0.8}]}], "structure_in_r²SCAN": {"shape": "One Te lies on a 4-fold site of P, with 3 Ga at 2.60 Å and 1 Cd at 2.78 Å. One Cd lies 0.34 Å from a 4-fold site of Ga, with 3 P at 2.46 Å and 1 Te at 2.78 Å. Those two atoms are 2.78 Å apart.", "largest_force_eV_per_Å": 0.03, "triplet_above_the_closed_shell_at_this_structure_and_k_point_eV": 2.1, "nearest_and_most_shifted_atoms": {"columns": "atom, x, y and z (Å from the defect's middle), Bader charge (e), and initial-state shift (eV; Cd 3d, Ga 2p, P 2p and Te 3d) from its own site in the perfect crystal, or for one of the defect's own atoms from its reference. The initial-state shifts of Ga are rough here, with the d shell frozen, which has moved them by up to 0.6 eV, or more than their size", "rows": ["Te1 -0.801 -0.803 0.803 -0.49 -0.61", "Cd2 0.801 0.804 -0.803 +0.55 +0.52", "P3 -0.867 2.082 -2.081 -0.80 -0.41", "P4 2.081 2.080 0.866 -0.80 -0.42", "P5 2.081 -0.866 -2.080 -0.80 -0.42", "Ga6 0.753 -2.278 2.278 +0.76 +0.22", "Ga7 -2.277 -2.277 -0.752 +0.76 +0.22", "Ga8 -2.276 0.752 2.277 +0.76 +0.22", "Ga9 0.581 3.370 -3.370 +0.80 -0.14", "Ga10 3.372 3.370 -0.579 +0.80 -0.14", "Ga11 3.372 0.579 -3.370 +0.80 -0.14", "P12 -3.531 -3.533 0.762 -0.79 +0.11", "P13 -0.760 -3.533 3.533 -0.79 +0.11", "P14 -3.531 -0.761 3.533 -0.79 +0.11", "Ga15 -2.137 0.629 -3.373 +0.80 -0.09", "Ga16 -2.137 3.373 -0.628 +0.80 -0.09"]}, "references": {"Cd_Ga(-1)": "One Cd lies on a 4-fold site of Ga, with 4 P at 2.49 Å.", "Te_P(+1)": "One Te lies on a 4-fold site of P, with 4 Ga at 2.64 Å."}, "primitive_cell_Å": ["2.7260 -2.7260 0.0000", "-2.7260 0.0000 -2.7260", "2.7260 2.7260 0.0000"], "supercell_matrix": [[-3, -6, -3], [-3, 0, 3], [-3, 0, -3]], "nearest_image_Å": 16.4}, "run_times": ["r²SCAN relaxation in VASP, with core levels and a triplet's single point, 3 runs (216 atoms): 816 to 1,264 s each on 16 vCPUs (AMD EPYC).", "r²SCAN relaxation of the perfect cell in VASP, with core levels (216 atoms): 505 s on 16 vCPUs (AMD EPYC).", "r²SCAN single point in VASP, and its Bader charges in critic2, 4 runs (216 atoms): 687 to 1,135 s each on 16 vCPUs (AMD EPYC).", "r²SCAN single points without a core hole and with each, in VASP, from a semilocal warm-up, 6 runs (216 atoms): 791 to 1,755 s each on 16 vCPUs (AMD EPYC, Intel Xeon).", "HSE06 single point without a core hole, in VASP, from a semilocal warm-up, 6 runs (216 atoms): 1,700 to 2,315 s each on 16 vCPUs (AMD EPYC, Intel Xeon).", "HSE06 single point with a core hole, in VASP, from a semilocal warm-up, 7 runs (216 atoms): 1,322 to 3,444 s each on 16 vCPUs (AMD EPYC, Intel Xeon).", "PBEsol single points without a core hole and with each, in VASP, from a semilocal warm-up, 6 runs (216 atoms): 366 to 914 s each on 16 vCPUs (AMD EPYC).", "PBEsol single point without a core hole, in VASP, from a semilocal warm-up (216 atoms): 176 s on 16 vCPUs (Intel Xeon)."]}